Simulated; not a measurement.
{"formula": "Sc2Ir2Ga", "space_group": "Immm", "property": "Mössbauer parameters", "of": {"nucleus": "193Ir"}, "method": {"name": "r²SCAN", "program": "dft", "known_error": "These runs use's own PAW data, which differ from the ground state's."}, "notes": ["Spin–orbit coupling is left out, which can move the gradients at and beside Ir. In our tests it moved some heavy elements' by next to nothing, and Bi's in Bi₂Se₃ by over half.", "Where the asymmetry is near 1, the signs and Vzz's axis say little."], "values": {"sites": {"Ir": {"isomer_shift_mm_per_s": 1.33, "quadrupole_splitting_mm_per_s": -6.89, "Vzz_1e21_V_per_m2": -40.2, "asymmetry": 0.84, "Vzz_axis": "along b (towards a neighbouring Ir)"}}}, "structure": {"cell": {"a": 4.065, "b": 5.63, "c": 7.728}, "sites": [["Sc", "4i", 0, 0, 0.3002], ["Ir", "4g", 0, 0.2651, 0], ["Ga", "2b", 0, 0.5, 0.5]], "relaxed_in": "r²SCAN", "starting_structure": "a calculated one from the Alexandria database"}, "ground_state": {"method": "r²SCAN", "program": "dft", "energy_above_hull_meV_per_atom": 52, "magnetic_order": "none"}, "notes_on_the_results": {"notes": ["The parameters are for atoms at rest. Velocities are for the γ ray of 73 keV. The splitting has the sign of eQVzz, for the ground level's tabulated quadrupole moment Q of +751 mb (Stone, IAEA, INDC(NDS)-0833, 2021).", "By Löwdin's projections in the DFT code, Ir's d orbitals hold 8.16 electrons, and dxy + dx²−y² − (dxz + dyz)/2 − dz² is +0.12, with z along the axis of Vzz. These counts move charge from anions to cations, so they compare only between sites with like neighbours, and to about 0.03 electron. A positive imbalance makes Vzz more positive, but uneven p orbitals, which aren't counted, often outweigh it.", "The isomer shift is against Ir metal, from the density at the nucleus by a straight line that is fitted to the measured shifts of 7 sites. So few sites make the known error itself unsure, and five of them are complex ions, which we calculated in salts of our own choice."]}, "run_times": {"this_property": ["r²SCAN single point with electric field gradients (5 atoms, 4,800 k-points): 2.0 min on 4 vCPUs (Intel Xeon).", "r²SCAN single point with electric field gradients on a coarser k-mesh as a check (5 atoms, 2,304 k-points): 18 s on 4 vCPUs (Intel Xeon).", "r²SCAN single point (5 atoms, 1,152 k-points): 21 s on 4 vCPUs (AMD EPYC).", "Together these used 10 vCPU-minutes."]}}